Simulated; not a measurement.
{"formula": "PdZn2", "space_group": "C2/c", "property": "relaxed structure and formation energy", "method": {"name": "r²SCAN", "program": "our DFT code", "known_error": "On alloys and other crystals with few anions or none in our tests, it missed measured formation enthalpies by 0.05 eV per atom and volumes by 1.5% on average. Its competing phases and elements may have used any of our builds. Put on one zero, their energies agreed within 0.13 meV per atom in nine of ten, but about one magnetic run in fifty ended in another state."}, "notes": ["A learned potential took the relaxation's first steps, and DFT finished it. No distortion of lower symmetry was looked for, except any that an order of spins or orbitals brings, so the crystal may be unstable against one.", "The hull is built from a list of measured and predicted phases of these elements, in the same method. Most of those were relaxed by a learned potential and then loosely by DFT, which in a few left the potential's cell as it was.", "In our tests the cohesive energies of 22 transition metals missed by 0.4 eV per atom on average, and a compound carries its elements' errors in proportion.", "The states at the Fermi level are averaged over about 0.1 eV.", "The formation energy is relative to fcc Pd (ferromagnetic in r²SCAN, unlike the real metal; the moments lower that metal by about 10 meV per Pd atom) and hcp Zn."], "values": {"formation_energy_eV_per_atom": -0.444, "energy_above_hull_meV_per_atom": 6, "cohesive_energy_eV_per_atom": 2.79, "band_gap_eV": 0.0, "states_at_fermi_level_per_eV_per_atom": 0.25, "unenhanced_sommerfeld_coefficient_mJ_per_K2_per_mol_of_atoms": 0.59, "density_g_per_cm3": 9.38, "volume_Å3_per_atom": 13.99, "magnetic_order": "none", "dimensions_of_bonding": 3, "is_polar": false, "nearest_neighbours_Å": {"Pd–Zn": 2.61}, "neighbours": {"Pd": "10 Zn (4 at 2.61, 2 at 2.63 and 4 at 2.72 Å)", "Zn": "5 Pd (2 at 2.61, 1 at 2.63 and 2 at 2.72 Å) and 5 Zn at 2.62 to 2.70 Å"}, "shortest_distances_of_other_pairs_Å": {"Pd–Pd": 3.16}, "lowest_mixture_of_other_formulas": [{"formula": "PdZn3", "space_group": "I4/mmm", "share_of_atoms": 0.667, "formation_energy_eV_per_atom": -0.376, "structure_is_from": "the Materials Project"}, {"formula": "PdZn", "space_group": "P4/mmm", "share_of_atoms": 0.333, "formation_energy_eV_per_atom": -0.596, "structure_is_from": "the Materials Project"}], "energy_above_that_mixture_meV_per_atom": 6}, "structure": {"cell": {"a": 7.919, "b": 4.741, "c": 5.888, "beta": 130.59}, "sites": [["Pd", "4e", 0, 0.1211, 0.25], ["Zn", "8f", 0.1677, 0.3792, 0.7492]], "relaxed_in": "r²SCAN", "before_relaxation": {"source": "a calculated one from the Alexandria database", "space_group": "C2/c", "cell": {"a": 8.017, "b": 4.784, "c": 5.763, "beta": 127.95}, "sites": [["Pd", "4e", 0, 0.1107, 0.25], ["Zn", "8f", 0.1671, 0.3893, 0.7474]]}}, "repeats": [{"of": "relaxation and ground state", "report": ["VASP relaxed PdZn₂ again in r²SCAN, from our DFT code's structure but with its own starting spins, with VASP's own PAW files and energies of the elements. Our DFT code's values are in brackets.", "It has space group C2/c, with a = 7.918 Å (7.919 Å), b = 4.733 Å (4.741 Å), c = 5.716 Å (5.888 Å), β = 128.34° (130.59°), and no atom shifted by more than 0.084 Å within the cell.", "Formation energy: −0.442 eV per atom (−0.444).", "Volume: 14.00 Å³ per atom (13.99).", "Gap: 0.00 eV (0.00)."], "run_times": {"this_calculation": ["The learned potential PET-OMat, finite-difference Hessian to precondition DFT's relaxation, 2 runs (6 atoms): 11 to 12 s each on 4 vCPUs (AMD EPYC)."]}}], "notes_on_the_results": {"notes": ["Another structure of this formula, one from the Materials Project in space group Cmm2, lies 2 meV per atom below the crystal, which counts as a tie, and has nearly the same volume.", "No lower state came from starting with parallel spins."]}, "run_times": {"relaxation_and_ground_state": ["The learned potential PET-MAD, first guess at the structure, which DFT may not use (6 atoms): 16 s on 4 vCPUs (AMD EPYC).", "Our DFT code, r²SCAN single point, 5 runs (6 atoms): from 8 s (384 k-points, light settings) to 15 s (1,089 k-points) on 4 vCPUs (AMD EPYC), summing to 58 s.", "Our DFT code, r²SCAN relaxation, 2 runs (6 atoms): 10 s (448 k-points, 7 steps) and 14 s (1,089 k-points, 6 steps) on 16 vCPUs (AMD EPYC).", "Our DFT code, r²SCAN single point with band energies (6 atoms, 567 k-points, bands at 707 k-points): 7 s on 16 vCPUs (AMD EPYC).", "Together these used 13 vCPU-minutes."]}}